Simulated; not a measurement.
{"formula": "CdSbP", "space_group": "C2", "property": "effective masses", "method": {"name": "r²SCAN+rVV10 without spin–orbit coupling or phonons, as the bare bands' conductivity masses, averaged over each edge's carriers at 300 K", "program": "The DFT code and BoltzTraP2 26.3.1", "known_error": "In our tests against HSE06 with spin–orbit coupling, r²SCAN's mean masses were 8% off for the electrons of 12 semiconductors and 13% off for the holes of nine, which were mostly too light."}, "notes": ["A carrier's mass is the harmonic mean over directions.", "The distance to the next band is the least at one k-point, among the states within 0.1 eV of the edge.", "Coordinates of k are in the reciprocal axes of the conventional cell."], "caution": "The crystal's structure or ground state is in some doubt; see the notes after the results.", "values": {"electron_mass_mₑ": 0.24, "electron_masses_by_direction_mₑ": {"at 6° from a": 0.11, "along b": 0.46, "at 6° from the normal to the ab plane": 0.79}, "electron_density_of_states_mass_mₑ": 0.34, "effective_density_of_conduction_states_at_300_K_per_cm3": 4.9e+18, "conduction_bottom_at": "Γ", "distance_to_the_next_conduction_band_eV": 1.99, "hole_mass_mₑ": 0.17, "hole_masses_by_direction_mₑ": {"at 6° from c": 0.062, "at 6° from the normal to the bc plane": 0.78, "along b": 3.4}, "hole_density_of_states_mass_mₑ": 0.51, "effective_density_of_valence_states_at_300_K_per_cm3": 9.1e+18, "valence_top_at": "zone-boundary point k = (0, 0, 0.5)", "distance_to_the_next_valence_band_eV": 0.72}, "structure": {"cell": {"a": 4.75, "b": 11.494, "c": 6.212, "beta": 111.72}, "sites": [["Cd", "2a", 0, 0, 0], ["Cd", "2b", 0, 0.3053, 0.5], ["Sb", "4c", 0.0273, 0.6653, 0.7815], ["P", "4c", 0.1934, 0.358, 0.1681]], "relaxed_in": "r²SCAN+rVV10", "starting_structure": "a calculated one from the Alexandria database"}, "ground_state": {"method": "r²SCAN+rVV10", "program": "dft", "energy_above_hull_meV_per_atom": 64, "magnetic_order": "none"}, "notes_on_the_results": {"notes": ["The remaining notes are on the crystal's structure and ground state.", "In r²SCAN+rVV10, a gap as narrow as this crystal's is often half the real one, or less."]}, "run_times": {"this_property": ["r²SCAN+rVV10 single point with band energies, 5 runs (6 atoms, 160 k-points): from 7 s (bands at 114 k-points) to 12 s (bands at 320 k-points) on 16 vCPUs (AMD EPYC), summing to 47 s.", "BoltzTraP2, band interpolation and Boltzmann transport (6 atoms, 3 bands, 631 irreducible k-points): 9 s on 4 vCPUs (AMD EPYC).", "Together these used 13 vCPU-minutes."]}}